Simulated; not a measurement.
{"formula": "CuAlBr4", "space_group": "P-42c", "property": "point defect", "of": {"defect": "interstitial Al"}, "method": {"name": "r²SCAN+rVV10 supercell at one k-point, searched from several starting structures in PBEsol, corrected for its size, and set against HSE06's band edges", "program": "VASP 6.6.1, with our DFT code for the band edges and the permittivity, and pydefect 0.10.1 for the correction"}, "notes": ["Charges from +3 to −1 were calculated, in a supercell of 48 atoms whose images lie 11.2 Å apart. There, at one mean-value k-point, away from Γ, VASP relaxed 15 defect structures with PBEsol, and then, with r²SCAN+rVV10, the best at each charge that the defect held. A relaxation stops, often at its first step in the second functional, once it is predicted to gain under 4 meV more in the first or 8 meV in the second, and that gain is counted. One that runs out of steps may have up to 50 meV left. The size correction (after Kumagai and Oba) uses a static permittivity of 4.6 to 5.6 by axis.", "The remaining notes are on the crystal's structure and ground state.", "r²SCAN+rVV10 puts Cu's and Ag's filled d levels too high, so such a compound's gap is typically 1 to 2 eV too narrow, and can close."], "caution": "Some of these results are doubtful; see the notes after them.", "structure": {"cell": {"a": 5.617, "c": 10.573}, "sites": [["Cu", "2e", 0, 0, 0], ["Al", "2b", 0.5, 0, 0.25], ["Br", "8n", 0.2479, 0.265, 0.6267]], "relaxed_in": "r²SCAN+rVV10", "starting_structure": "a measured one from the Crystallography Open Database"}, "values": {"host_band_gap_eV": 3.99, "stable_charges": [3, 1, 0, -1], "further_charges_may_be_stable": true, "transition_levels": [{"charges": "+3/+1", "above_valence_band_eV": 0.7, "below_conduction_band_eV": 3.29}, {"charges": "+1/0", "above_valence_band_eV": 2.49, "below_conduction_band_eV": 1.5}, {"charges": "0/-1", "above_valence_band_eV": 3.3, "below_conduction_band_eV": 0.69}], "formation_energy_with_fermi_level_at_valence_band_top_eV": {"+3": 1.87, "+2": 2.65, "+1": 3.27, "0": 5.75, "-1": 9.05}, "formation_energy_with_fermi_level_in_mid_gap_eV": 5.26, "growth_for_these_energies": {"chemical_potentials_from_elements_at_0_K_eV": {"Al": -2.62}, "in_equilibrium_with": ["elemental Cu", "solid AlBr₃ (structure by analogy)"]}, "unpaired_electrons": {"+3": 0, "+1": 0, "0": 1, "-1": 0}, "capture_of_a_carrier": {"charge_before": 0, "captures": "hole", "zero_phonon_line_eV": 2.49, "relaxation_energy_eV": 0.76, "mean_phonon_energy_meV": 21, "huang_rhys_factor": null, "classical_barrier_to_nonradiative_capture_eV": 0.97, "emission_peak_if_radiative_eV": 1.72, "emission_width_at_300_K_eV": 0.48}}, "ground_state": {"method": "r²SCAN+rVV10", "program": "our DFT code", "energy_above_hull_meV_per_atom": 0, "magnetic_order": "none"}, "notes_on_the_results": {"notes": ["Aligned by the mean electrostatic potential, HSE06's valence-band top lies 1.06 eV below r²SCAN+rVV10's, and its conduction-band bottom 0.22 eV above r²SCAN+rVV10's, whose gap is 2.70 eV with the supercell's settings. Unless it is said below, a deep level stays put while those edges move, so its depth changes by that edge's shift.", "The level (+3/+1) takes more than one electron at once, but there the charge +2 lies 0.08 eV higher, so near that a negative U isn't shown.", "At a charge of +3, it has 4 Br at 2.26 to 2.37 Å, and one Al atom has moved 1.2 Å away from it. At a charge of +1, it has 1 Cu at 2.32 Å and 3 Br at 2.56 to 2.76 Å, and one Br atom has moved 0.8 Å away from it. At a charge of 0, with one unpaired electron and 37% of the atoms' spin on one Al, it has 1 Cu at 2.32 Å, 2 Br at 2.56 Å and 1 Al at 2.79 Å, and 2 Br atoms have moved 0.9 to 1.1 Å away from it. At a charge of −1, it has 1 Cu at 2.29 Å, 1 Br at 2.38 Å and 1 Al at 2.49 Å, and one Br atom has moved 1.2 Å off its site.", "By these energies the crystal can't form from Br₂ at 1000 K and 1 bar (−1.08 eV for Br), so the growth that needs the least of that gas is taken, whether or not it is the best. From its element at 0 K, whatever else that would form, it costs 2.62 eV less.", "At a charge of 0 the defect can capture a hole from the valence-band top, which frees 2.49 eV. The atoms then move, by 12.7 amu^½ Å in mass-weighted distance, and give 0.76 eV to phonons, so the emission peaks at 1.72 eV. Of that relaxation, 0.15 eV is the correction for the cell's size, mostly for the ions' polarisation beyond it. The motion and its forces are only those within the cell. By the forces that set off that motion, the phonons' mean energy is 21 meV, and so the Huang–Rhys factor is 36. That makes the band 0.30 eV wide at half its height in the cold, and 0.48 eV at 300 K. The two states' parabolas cross 0.97 eV up, which is the classical barrier to capture without light. Any error in HSE06's gap passes into these energies. Stiff modes rule the phonons' mean energy, and far softer ones the atoms' motion, so that Huang–Rhys factor can't be trusted. In our tests in GaN, this method's emission peaks were 0.15 to 0.9 eV too low.", "The size correction reaches 3.2 eV, so the energy at a charge of +3 and +2 is less sure. The level (+3/+1) lies inside r²SCAN's own valence band, and would leave the gap if it moved with that edge to HSE06's. Each charge's spin was chosen at a k-point that splits degenerate levels, and in PBEsol unless another came close there, so a higher one may be the true one. Only its likeliest places were calculated, so a lower one may have been missed. Only the nearest neighbours are listed, so longer bonds may be left out. HSE06 often makes so wide a gap too narrow, by a few tenths of an eV or, in the widest, by over 2 eV, so levels may lie further from one edge or both than is given, and one just inside the true gap may be missed. The edges' error also passes into the formation energies of charged states, and of those with a shallow or localised carrier."], "on_the_method": {"known_error": "This sort of defect wasn't checked systematically, but donors' levels deeper than 0.1 eV were 0.4 eV from measured ones on average, and anion vacancies' 0.6 eV; formation energies were 0.5 eV off for Schottky and Frenkel pairs, nearly all in halides, and a like calculation of neutral oxygen vacancies was 0.8 eV off."}}, "run_times": {"this_property": ["Our DFT code, r²SCAN single point, 2 runs (12 atoms): 8 s (36 k-points) and 15 s (128 k-points) on 4 vCPUs (AMD EPYC).", "Our DFT code, r²SCAN single point with band energies, 3 runs (12 atoms): from 6 s (36 k-points, bands at 6 k-points) to 17 s (36 k-points, bands at 43 k-points) on 4 vCPUs (AMD EPYC), summing to 37 s.", "Our DFT code, HSE06 single point with band energies (12 atoms, 32 k-points, bands at 1 k-point): 52 s on 16 vCPUs (AMD EPYC).", "Our DFT code, r²SCAN DFPT Γ-point phonons, permittivity and Born charges with their ground state (12 atoms, 75 k-points, further k-points of its own for the field's response): 38 s on 16 vCPUs (AMD EPYC).", "pydefect, finite-size charge corrections, 18 runs: 1 to 3 s each on 4 vCPUs, summing to 39 s.", "Its runs, timed or not, include those on the perfect crystal, and any on an element, but not those behind its hull of competing phases."]}}